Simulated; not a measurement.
{"formula": "Ba3Pb2(BO3)3Cl", "space_group": "C222_1", "property": "dielectric response", "method": {"name": "r²SCAN perturbation theory, at 0 K", "program": "dft", "known_error": "In our tests of r²SCAN on salts of Pb or Bi, without spin–orbit coupling, the static permittivity was typically 17% from the measured one and up to 68% (12 crystals), and no electronic permittivity under 10 was compared with a measurement."}, "notes": ["The indices and the reflectance, at normal incidence, hold well below the gap and above the vibrations, and the polarisability is by Clausius and Mossotti's relation. A single permittivity is a mean over directions, and the single index and the reflectance follow from the mean electronic permittivity. The principal indices are listed lowest first, and the birefringence is their spread.", "Tensors have x along a and y in the plane of a and b, and a Born tensor is that of the atom at its site's listed position, with a row for each direction of the field. An element's sites are numbered in the structure's order.", "The listed frequencies are harmonic, at Γ and transverse, with each degenerate set given once. Stability away from Γ wasn't calculated.", "The static permittivity is for a cell that keeps its shape, so it leaves out any part from a piezoelectric strain.", "The remaining notes are on the crystal's structure and ground state.", "The gap in r²SCAN is typically 20 to 30% too narrow, by our tests.", "With spin–orbit coupling a gap in r²SCAN is usually too narrow, so it needn't be nearer the real one than the gap without."], "structure": {"cell": {"a": 10.508, "b": 14.358, "c": 7.968}, "sites": [["Ba", "4a", 0.2347, 0, 0], ["Ba", "4b", 0, 0.3484, 0.25], ["Ba", "4b", 0, 0.6437, 0.25], ["Pb", "8c", 0.1468, 0.1206, 0.4227], ["B", "4a", 0.6241, 0, 0], ["B", "8c", 0.2093, 0.2166, 0.0429], ["O", "4a", 0.493, 0, 0], ["O", "8c", 0.1331, 0.1623, 0.1448], ["O", "8c", 0.163, 0.3016, 0.9888], ["O", "8c", 0.1714, 0.3129, 0.4953], ["O", "8c", 0.1883, 0.4917, 0.8482], ["Cl", "4b", 0, 0.9421, 0.25]], "relaxed_in": "r²SCAN", "starting_structure": "a measured one from the Crystallography Open Database"}, "values": {"static_permittivity": 14.7, "electronic_permittivity": 3.57, "ionic_permittivity": 11.2, "refractive_index": 1.89, "principal_refractive_indices": [1.876, 1.891, 1.897], "birefringence": 0.021, "reflectance_below_the_gap": 0.095, "electronic_polarisability_Å3_per_formula_unit": 33.1, "static_permittivity_tensor": [[12.3, 0, 0], [0, 19.5, 0], [0, 0, 12.3]], "electronic_permittivity_tensor": [[3.6, 0, 0], [0, 3.58, 0], [0, 0, 3.52]], "born_charges_e": [{"site": "Ba1", "mean": 2.77, "tensor": [[2.79, 0, 0], [0, 2.79, 0.42], [0, 0.45, 2.74]]}, {"site": "Ba2", "mean": 2.8, "tensor": [[2.75, 0, -0.14], [0, 2.72, 0], [-0.03, 0, 2.92]]}, {"site": "Ba3", "mean": 2.72, "tensor": [[2.89, 0, -0.38], [0, 2.32, 0], [-0.29, 0, 2.95]]}, {"site": "Pb", "mean": 3.02, "tensor": [[3.12, 0.09, 0.09], [0.12, 2.95, -0.29], [0.29, -0.09, 2.98]]}, {"site": "B1", "mean": 1.9, "tensor": [[2.79, 0, 0], [0, 0.66, 0.93], [0, 0.24, 2.26]]}, {"site": "B2", "mean": 2.1, "tensor": [[2.19, -0.06, -0.97], [-0.16, 2.69, -1.11], [-1.22, -1.27, 1.41]]}, {"site": "O1", "mean": -2.04, "tensor": [[-2.95, 0, 0], [0, -1.53, -0.26], [0, -0.08, -1.65]]}, {"site": "O2", "mean": -2.23, "tensor": [[-1.83, -0.37, 0.56], [-0.39, -2.02, 0.9], [0.68, 0.73, -2.84]]}, {"site": "O3", "mean": -2.1, "tensor": [[-2.31, -0.06, 0.17], [0.04, -2.5, 0.66], [0.27, 0.85, -1.48]]}, {"site": "O4", "mean": -2.04, "tensor": [[-2.36, 0.39, -0.46], [0.17, -2.23, -0.15], [-0.63, -0.17, -1.52]]}, {"site": "O5", "mean": -2.03, "tensor": [[-2.19, 0.39, 0.26], [0.54, -1.68, -0.27], [0.16, -0.08, -2.22]]}, {"site": "Cl", "mean": -1.59, "tensor": [[-1.49, 0, -0.48], [0, -1.4, 0], [-0.38, 0, -1.88]]}], "infrared_active_frequencies_cm-1": [49, 52, 53, 56, 57, 61, 61, 64, 72, 77, 79, 80, 83, 87, 94, 97, 98, 110, 115, 116, 120, 124, 127, 127, 134, 136, 148, 150, 151, 154, 160, 162, 165, 173, 174, 175, 183, 185, 187, 195, 201, 210, 210, 211, 220, 222, 231, 233, 258, 264, 268, 272, 319, 333, 559, 560, 563, 568, 571, 582, 597, 597, 600, 739, 748, 749, 760, 761, 893, 922, 922, 923, 1195, 1195, 1212, 1224, 1237, 1240, 1260, 1260, 1279], "permittivity_that_each_adds": [0.12, 0.14, 0.02, 1.44, 0.01, 0.0, 0.03, 0.26, 0.11, 0.22, 0.0, 0.03, 0.84, 0.0, 0.0, 0.11, 0.0, 0.12, 0.27, 0.04, 0.02, 0.17, 0.13, 0.4, 0.36, 0.17, 0.0, 0.45, 0.07, 0.02, 1.32, 1.19, 0.13, 0.01, 0.61, 0.17, 0.0, 0.45, 0.18, 0.0, 0.15, 0.08, 0.06, 0.26, 0.0, 0.0, 0.11, 0.04, 0.0, 0.03, 0.01, 0.27, 0.05, 0.07, 0.0, 0.0, 0.0, 0.0, 0.01, 0.0, 0.01, 0.0, 0.0, 0.01, 0.0, 0.0, 0.0, 0.03, 0.0, 0.0, 0.0, 0.0, 0.02, 0.04, 0.06, 0.02, 0.1, 0.0, 0.01, 0.06, 0.02], "other_optical_frequencies_cm-1": [60, 60, 71, 81, 88, 102, 119, 141, 180, 192, 200, 212, 235, 281, 291, 561, 573, 609, 740, 896, 924, 1214, 1228, 1253], "highest_polar_longitudinal_frequency_cm-1": 1314}, "ground_state": {"method": "r²SCAN", "program": "dft", "energy_above_hull_meV_per_atom": 0, "magnetic_order": "none"}, "notes_on_the_results": {"notes": ["Of the 11.2 that the ions add to the mean permittivity, 1.44 comes from the vibration at 56 cm⁻¹ (kinetic energy 49% Pb and 32% Ba), 1.32 from that at 160 cm⁻¹ (71% O and 20% Ba) and 1.19 from that at 162 cm⁻¹ (68% O and 10% B). The lowest vibration that adds 0.1 or more is at 49 cm⁻¹ (51% Ba and 40% Pb), and adds 0.12. The polar vibrations' mean frequency, weighted by what each adds and taken over inverse squares, is 99 cm⁻¹.", "The lowest optical vibration's kinetic energy is 51% Ba and 40% Pb, and the highest one's 73% B and 27% O."]}, "run_times": {"this_property": ["r²SCAN DFPT Γ-point phonons, permittivity and Born charges with their ground state (36 atoms, 3×3×3 k-mesh, further k-points of its own for the field's response): 3.0 min on 16 vCPUs (Intel Xeon)."]}}